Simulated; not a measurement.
{"film": "amorphous In–Ga–Zn oxide (In:Ga:Zn = 3:2:1)", "defect": "one added H", "method": "Plane-wave PAW DFT in VASP 6.6.1, with the potentials In_d, Ga_d_GW, Zn, O and H, at 450 eV, in a periodic amorphous cell of about 72 metal atoms, made self-consistent at the one k-point (¼, ¼, ¼). Each run begins with a rough one in PBEsol, which in a charged cell gives a BRMIX warning, as it starts from neutral atoms. Every run is a single point at a structure that r²SCAN relaxed in our DFT code, in a cell that a learned potential had quenched. A defect's structure is a minimum from a search about one site. It needn't be the lowest there, nor its charge the stable one. The cell has one defect for about 100 O, and a uniform background cancels any charge. Its O are matched to the perfect film's by the least movement, which also names any vacant site, and a distance from the defect is from the nearest of that site and its H. The O K edge is the absorption of X-rays by one O's 1s electron, in the dipole approximation, as the mean of three polarisations. The cell is made self-consistent, without spin, with a whole 1s electron or half of one taken from that O and from the cell, in the meta-GGA r²SCAN or LAK. With that density held, the empty levels are found at four special k-points. A line's energy is its level, plus the cost in total energy of the whole hole in the same functional, plus one constant for each method, which puts crystalline ZnO's highest peak at 537.6 eV, the median of seven published spectra, which span 1.1 eV. Lines are Gaussians, 1 eV wide at half height, and there are no vibrations or excitations of a second electron. Everything is for 528 to 548 eV. The edge is where the cross-section first reaches 0.25 Mb, the mean energy is weighted by it, and a peak is a maximum that stands out by 3% of the highest. An initial-state shift is the depth of r²SCAN's 1s level with no hole, less the mean in the perfect cell. For that, the levels of the half of the atoms that lie furthest from the defect are aligned with the perfect cell's. The O is the hydroxyl's, or at a vacancy the one within 4 Å whose level the vacancy changes most, up or down. It's compared with the O at the same site of the perfect film. A film's spectrum would be the mean over all its O. The initial-state shifts aren't corrected for the charged defect's periodic images or background. In, Ga and Zn count as bonded to O within 2.65, 2.35 and 2.5 Å, and to H within 2.45, 2.2 and 2.25, and H to O within 1.3. Sites with no such form, which can be most of them, give no value. Two sites that lead to one form count once, and a quantity is over those that have it in all its methods.", "film's_making": "The film is modelled by 8 cubic, periodic and stoichiometric cells of 174 atoms, with no surface and no hydrogen of their own. A learned potential cooled each from a melt, at 10 K/ps from 1,900 to 700 K, at no pressure. r²SCAN relaxed the cells to zero pressure, though a cube keeps a shear stress of about 1 GPa, and aged them: it put a vacancy (neutral, and +2) or a proton at each O, or a hydride beside each metal atom, relaxed, undid that and relaxed again, and kept any form that was over 0.04 eV lower with no O–O or metal–metal bond. A wider search can still find lower ones. A sputtered or ALD film isn't made so, and its structure may differ.", "known_errors": "At three sites in r²SCAN with a whole hole, a 3×3×3 mesh in place of the four k-points changed the cross-section by 1% on average, and moved the edge and peaks by at most 0.1 eV, though a faint peak can come or go. No larger cell was tried, and no second code has repeated a spectrum.", "lab_check": "Six measured peaks of crystalline β-Ga₂O₃, In₂O₃ and Mg(OH)₂ were compared with our nearest ones. On the scale that we had fixed beforehand, from the highest peaks of ZnO and MgO, r²SCAN's with a whole hole were 1.0 eV off on average, or 30% of the peaks' spacing, which misses our bar of 15%. That matched different peaks of MgO, so after seeing the spectra we set the scale here on ZnO alone. On it the miss is 0.5 eV (15%) with a whole hole in either functional, which is no fresh test. Half a hole does as well on the oxides, but gives no separate first peak in the hydroxide. The heights weren't checked, and we found no measured spectrum of a film like these or of a defect.", "summary_of": "O K edges", "density_g/cm³": 6.15, "cells": 8, "the change from the perfect film in the edge of a hydroxyl's O at charge +1, in eV": {"values": 32, "how_many_of_those_are_of_a_form_that": {"leaves a lasting rearrangement of the film": 4, "lies over another that a wider search found at its site": 1}, "mean": {"r²SCAN, whole hole": 1.76, "r²SCAN, half a hole": 1.91, "LAK, whole hole": 1.86}, "standard_deviation": {"r²SCAN, whole hole": 0.4, "r²SCAN, half a hole": 0.43, "LAK, whole hole": 0.4}, "least": {"r²SCAN, whole hole": 0.71, "r²SCAN, half a hole": 0.84, "LAK, whole hole": 0.86}, "most": {"r²SCAN, whole hole": 2.34, "r²SCAN, half a hole": 2.41, "LAK, whole hole": 2.5}, "mean_by_the_atom's_neighbours,_or_for_a_hydroxyl's_H_by_its_O's": {"GaZn (3 values)": {"r²SCAN, whole hole": 1.67, "r²SCAN, half a hole": 1.98, "LAK, whole hole": 1.71}, "In2 (4 values)": {"r²SCAN, whole hole": 1.22, "r²SCAN, half a hole": 1.34, "LAK, whole hole": 1.34}, "In2Ga (8 values)": {"r²SCAN, whole hole": 2.05, "r²SCAN, half a hole": 2.15, "LAK, whole hole": 2.12}, "In2Zn (4 values)": {"r²SCAN, whole hole": 1.73, "r²SCAN, half a hole": 1.88, "LAK, whole hole": 1.87}, "InGa (5 values)": {"r²SCAN, whole hole": 1.79, "r²SCAN, half a hole": 1.91, "LAK, whole hole": 1.9}}}, "the change from the perfect film in the mean energy of a hydroxyl's O at charge +1, in eV": {"values": 32, "how_many_of_those_are_of_a_form_that": {"leaves a lasting rearrangement of the film": 4, "lies over another that a wider search found at its site": 1}, "mean": {"r²SCAN, whole hole": 0.93, "r²SCAN, half a hole": 1.37, "LAK, whole hole": 0.95}, "standard_deviation": {"r²SCAN, whole hole": 0.25, "r²SCAN, half a hole": 0.28, "LAK, whole hole": 0.26}, "least": {"r²SCAN, half a hole": 0.8, "LAK, whole hole": 0.49}, "most": {"r²SCAN, whole hole": 1.55, "r²SCAN, half a hole": 1.94, "LAK, whole hole": 1.58}, "mean_by_the_atom's_neighbours,_or_for_a_hydroxyl's_H_by_its_O's": {"GaZn (3 values)": {"r²SCAN, whole hole": 0.77, "r²SCAN, half a hole": 1.25, "LAK, whole hole": 0.79}, "In2 (4 values)": {"r²SCAN, whole hole": 0.94, "r²SCAN, half a hole": 1.33, "LAK, whole hole": 0.97}, "In2Ga (8 values)": {"r²SCAN, whole hole": 0.94, "r²SCAN, half a hole": 1.38, "LAK, whole hole": 0.97}, "In2Zn (4 values)": {"r²SCAN, whole hole": 0.81, "r²SCAN, half a hole": 1.29, "LAK, whole hole": 0.83}, "InGa (5 values)": {"r²SCAN, whole hole": 1.09, "r²SCAN, half a hole": 1.57, "LAK, whole hole": 1.12}}}, "the edge of a hydroxyl's O at charge +1, in eV": {"values": 32, "how_many_of_those_are_of_a_form_that": {"leaves a lasting rearrangement of the film": 4, "lies over another that a wider search found at its site": 1}, "mean": {"r²SCAN, whole hole": 533.47, "r²SCAN, half a hole": 533.54, "LAK, whole hole": 533.51}, "standard_deviation": {"r²SCAN, whole hole": 0.35, "r²SCAN, half a hole": 0.45, "LAK, whole hole": 0.35}, "least": {"r²SCAN, whole hole": 532.47, "r²SCAN, half a hole": 532.4, "LAK, whole hole": 532.5}, "most": {"r²SCAN, whole hole": 534.13, "r²SCAN, half a hole": 534.37, "LAK, whole hole": 534.24}, "mean_by_the_atom's_neighbours,_or_for_a_hydroxyl's_H_by_its_O's": {"GaZn (3 values)": {"r²SCAN, whole hole": 533.71, "r²SCAN, half a hole": 534.05, "LAK, whole hole": 533.65}, "In2 (4 values)": {"r²SCAN, whole hole": 533.09, "r²SCAN, half a hole": 533.13, "LAK, whole hole": 533.2}, "In2Ga (8 values)": {"r²SCAN, whole hole": 533.63, "r²SCAN, half a hole": 533.63, "LAK, whole hole": 533.69}, "In2Zn (4 values)": {"r²SCAN, whole hole": 533.19, "r²SCAN, half a hole": 533.17, "LAK, whole hole": 533.24}, "InGa (5 values)": {"r²SCAN, whole hole": 533.58, "r²SCAN, half a hole": 533.71, "LAK, whole hole": 533.63}}}, "the mean energy of a hydroxyl's O at charge +1, in eV": {"values": 32, "how_many_of_those_are_of_a_form_that": {"leaves a lasting rearrangement of the film": 4, "lies over another that a wider search found at its site": 1}, "mean": {"r²SCAN, whole hole": 539.38, "r²SCAN, half a hole": 540.07, "LAK, whole hole": 539.38}, "standard_deviation": {"r²SCAN, whole hole": 0.25, "r²SCAN, half a hole": 0.25, "LAK, whole hole": 0.27}, "least": {"r²SCAN, whole hole": 538.98, "r²SCAN, half a hole": 539.67, "LAK, whole hole": 538.9}, "most": {"r²SCAN, whole hole": 539.97, "r²SCAN, half a hole": 540.67, "LAK, whole hole": 540.01}, "mean_by_the_atom's_neighbours,_or_for_a_hydroxyl's_H_by_its_O's": {"GaZn (3 values)": {"r²SCAN, whole hole": 539.28, "r²SCAN, half a hole": 540.07, "LAK, whole hole": 539.24}, "In2 (4 values)": {"r²SCAN, whole hole": 539.29, "r²SCAN, half a hole": 539.9, "LAK, whole hole": 539.31}, "In2Ga (8 values)": {"r²SCAN, whole hole": 539.42, "r²SCAN, half a hole": 540.12, "LAK, whole hole": 539.43}, "In2Zn (4 values)": {"r²SCAN, whole hole": 539.29, "r²SCAN, half a hole": 539.95, "LAK, whole hole": 539.29}, "InGa (5 values)": {"r²SCAN, whole hole": 539.47, "r²SCAN, half a hole": 540.19, "LAK, whole hole": 539.46}}}}